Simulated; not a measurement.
{"subject": "2H-WSe₂ with O on 1% of the Se sites (3.2×10²⁰ cm⁻³)", "series": ["Dopants on 1% of the Se sites of 2H-WSe₂ (3.2×10²⁰ cm⁻³)", "O on Se in 2H-WSe₂"], "host": {"name": "2H-WSe₂", "space_group": "P6_3/mmc", "conventional_vectors_ang": {"a": [3.3, 0.0, 0.0], "b": [-1.65, 2.858, 0.0], "c": [0.0, 0.0, 13.151]}, "about": "Its lattice was relaxed beforehand in our DFT code, with r²SCAN+rVV10. It's the bulk layered crystal, and not a monolayer. Where the cell has several layers, only one holds a dopant.", "conduction_edge_at": "0.54 of the way from Γ to K", "valence_edge_at": "Γ"}, "cell": {"about": "One neutral dopant in a periodic cell with the undoped lattice, so the dopants form an ordered array, all of them substitutional, with no pairs, clusters or compensating defects. It doesn't show whether so much can be dissolved, or how much of it would be active in a real sample. In particular, one neutral dopant can't form a negative DX centre by taking another's electron.", "formula": "W50Se99O", "nearest_dopants_apart_ang": 13.2, "vectors_ang": [[0.0, 0.0, 13.151], [16.5, 0.0, 0.0], [8.25, 14.29, 0.0]]}, "structure": {"method": "r²SCAN+rVV10 in VASP 6.6.1 (our patched build), on a k-mesh of 3×3×3, through Γ, with our own optimiser. PBEsol first relaxed 6 starts with no symmetry in a cell of 72 atoms: the dopant on its site, with its neighbours moved out or in, with a bond broken in either of two ways, and shaken. r²SCAN+rVV10 then relaxed the lowest few there, each with the symmetry that it nearly had, and the best once more with no symmetry and a bond stretched. The lowest, and up to three others that might be lower at this concentration, were then relaxed in this cell. A form with less symmetry is taken only if it's lower by about 0.03 eV. In r²SCAN+rVV10, a dopant whose valence differs from the replaced atom's began with a moment, and unless one is given lost it, or was lower without it. A hybrid's own relaxation, which wasn't run, might trap a carrier that this leaves free.", "site": "Se site, beside 3 W", "point_group": "3m", "keeps_the_site's_symmetry": true, "dopant's_move_ang": 0.68, "bonds_ang": ["W 2.077", "W 2.077", "W 2.077"], "the_replaced_atom's_bonds_ang": ["W 2.533", "W 2.533", "W 2.533"], "atoms_near_the_dopant_ang": ["O 0.000 0.000 0.000", "W -1.552 -0.896 1.051", "W 0.000 1.792 1.051", "W 1.552 -0.896 1.051", "Se 0.000 0.000 2.848", "Se 1.602 2.787 -0.661", "Se -1.613 -2.781 -0.661", "Se 3.215 -0.007 -0.661", "Se 1.613 -2.781 -0.661", "Se -3.215 -0.007 -0.661", "Se -1.602 2.787 -0.661", "W 3.281 1.894 1.001", "W 0.000 -3.789 1.001", "W -3.281 1.894 1.001"]}, "lattice_strain": {"method": "r²SCAN+rVV10 in VASP 6.6.1 (our patched build): the doped cell's stress, less the undoped cell's and corrected for the plane waves' cutoff and the forces left on its atoms, over the host's stiffness. This is the strain that would free the cell, to first order, averaged over the dopant's orientations. It includes the free carriers' own effect. The bands below are at the undoped lattice, and the gap's further change is the undoped host's under this strain, in r²SCAN+rVV10.", "known_error": "Against measured lattices, for 17 dopants in Si, Ge, diamond, GaAs, GaSb and two oxides, the median error in the strain over the dopants' density was 0.25 Å³, or 9%, with every sign right, which passed our check. In those oxides, Nb's in SrTiO₃ was 1% too large, and Sn's in In₂O₃ 37% too small. It has no layered host.", "mean_linear_strain_percent": -0.089, "by_axis_percent": {"across c": -0.18, "along c": 0.093}, "linear_strain_over_the_dopants'_density_ang3": -2.75, "gap's_further_change_eV": 0.006}, "bands": {"method": "Each method is a self-consistent run in VASP 6.6.1 (our patched build) on the structure above, with a Gaussian smearing of 0.08 eV and no spin–orbit coupling. Our own script unfolds its orbitals by projecting them on the host's Bloch states. A doped cell's band edge is where most of the weight of the host's edge state has gone, so the dopant's own states may lie in the gap beyond it. Where the dopant splits degenerate states, an edge or valley is the mean of those that fold onto one k-point of the cell. Changes are from the same cell with no dopant, and an edge's own shift is against the mean potential at the cores of the host's atoms beyond the dopant's neighbours. A share on an atom is that of the weight within all the atoms' spheres. Carriers count as free where over half of their orbital (or 35%, if that gives a whole number of them) lies on the host's few states nearest the edge, or nearly all on its nearest dozen, and the edge itself holds some. Two filled orbitals that share one such state evenly count as one. The plane waves reach 430 eV, with the PAW files O_GW, Se_GW and W_sv. The array folds host states near the conduction edge onto each other, and the dopant's self-consistent potential mixes them. The scattering potential is the root-mean-square matrix element between those that first become nearly level, about 0.01 eV from the edge and 0.76 Å⁻¹ apart, times the cell's volume. Where a second band is nearly level at the same wavevector, the mean includes the element with it too, which may be zero by symmetry. In the Born approximation the rate of scattering between them goes as its square. It isn't a mobility, and says nothing of scattering between other states. It's left out where the dopant mixes them strongly with further levels.", "known_error": "For 11 isovalent dopants in tetrahedral hosts and In₂O₃, HSE06's change of gap, with the lattice free, always had the measured sign, and a median error of 0.02 eV, or 18% (15 to 34% in the meta-GGAs). It missed our check on the differences between one host's dopants. In our tests on F in ZnO and Al in Si, a cutoff of 620 eV with finer grids moved the meta-GGAs' change of gap, Fermi level and mass by at most 1%. For Al in 54 atoms of Si, a finer k-mesh moved HSE06's by 3%, 1% and under 1%. The array's shape matters. For 147 dopants in two shapes of cell, scaled to one concentration, r²SCAN's change of gap differed by a median of 0.012 eV (28% of it), and for one in ten by over 0.04 eV, or more than its own size.", "r²SCAN, a meta-GGA": {"k_mesh": "3×3×3, through Γ", "spin": "It was run without spin.", "outcome": "It gives no free carriers.", "undoped_gap_eV": 1.136, "gap_change_eV": -0.003, "conduction_edge": {"shift_eV": 0.018, "weight_kept_percent": 97, "on_the_dopant_percent": 0.2}, "valence_edge": {"shift_eV": 0.022, "weight_kept_percent": 98, "on_the_dopant_percent": 0.7}, "gap_between_the_cell's_filled_and_empty_bands_at_the_k_points_run_eV": 1.132, "next_valleys": [{"band": "conduction", "at": "0.25 of the way from K to H", "from_the_edge_when_undoped_eV": 0.256, "change_eV": -0.022}, {"band": "valence", "at": "K", "from_the_edge_when_undoped_eV": 0.224, "change_eV": 0.033}], "conduction_band_at_the_level_that_one_electron_for_each_dopant_would_reach": {"slope_over_the_undoped_band's": 0.97, "with_only_the_seven_nearest_put_down_to_the_array": 0.96, "with_the_array's_own_slowing": 0.96, "weight_kept_percent": 98, "on_the_dopant_percent": 0.2, "on_the_replaced_atom_when_undoped_percent": 0.3}, "scattering_potential_for_electrons_eV_ang3": 10.0}, "TASK, a meta-GGA made for band gaps": {"k_mesh": "3×3×3, through Γ", "spin": "It was run without spin.", "outcome": "It gives no free carriers.", "undoped_gap_eV": 1.395, "gap_change_eV": -0.005, "conduction_edge": {"shift_eV": 0.018, "weight_kept_percent": 97, "on_the_dopant_percent": 0.2}, "valence_edge": {"shift_eV": 0.023, "weight_kept_percent": 98, "on_the_dopant_percent": 0.7}, "gap_between_the_cell's_filled_and_empty_bands_at_the_k_points_run_eV": 1.389, "next_valleys": [{"band": "conduction", "at": "0.25 of the way from K to H", "from_the_edge_when_undoped_eV": 0.186, "change_eV": -0.023}, {"band": "valence", "at": "K", "from_the_edge_when_undoped_eV": 0.222, "change_eV": 0.034}], "scattering_potential_for_electrons_eV_ang3": 9.0}, "LAK, a meta-GGA made for gaps and bonding": {"k_mesh": "3×3×3, through Γ", "spin": "It was run without spin.", "outcome": "It gives no free carriers.", "undoped_gap_eV": 1.201, "gap_change_eV": -0.003, "conduction_edge": {"shift_eV": 0.017, "weight_kept_percent": 97, "on_the_dopant_percent": 0.2}, "valence_edge": {"shift_eV": 0.021, "weight_kept_percent": 98, "on_the_dopant_percent": 0.7}, "gap_between_the_cell's_filled_and_empty_bands_at_the_k_points_run_eV": 1.196, "next_valleys": [{"band": "conduction", "at": "0.25 of the way from K to H", "from_the_edge_when_undoped_eV": 0.261, "change_eV": -0.022}, {"band": "valence", "at": "K", "from_the_edge_when_undoped_eV": 0.222, "change_eV": 0.032}], "conduction_band_at_the_level_that_one_electron_for_each_dopant_would_reach": {"slope_over_the_undoped_band's": 0.97, "with_only_the_seven_nearest_put_down_to_the_array": 0.96, "with_the_array's_own_slowing": 0.96, "weight_kept_percent": 98, "on_the_dopant_percent": 0.2, "on_the_replaced_atom_when_undoped_percent": 0.4}, "scattering_potential_for_electrons_eV_ang3": 9.0}, "no_result": {"HSE06": "It wasn't run in this cell."}, "agreement": "The methods agree on the number of free carriers. At the undoped lattice the gap changes by no more than 0.01 eV in r²SCAN, TASK and LAK."}, "run_times": ["PBEsol relaxation of a doped cell in VASP, 6 runs (72 atoms): 199 to 878 s each on 16 vCPUs (AMD EPYC, Intel Xeon).", "r²SCAN+rVV10 relaxation of a doped cell in VASP, 3 runs (72 to 150 atoms): 1,522 to 5,301 s each on 32 vCPUs (AMD EPYC, Intel Xeon).", "r²SCAN bands of the doped cell in VASP (150 atoms): 2,712 s on 32 vCPUs (Intel Xeon).", "r²SCAN bands of the undoped cell in VASP (150 atoms): 7,668 s on 32 vCPUs (Intel Xeon).", "TASK bands of the doped cell in VASP (150 atoms): 6,039 s on 32 vCPUs (AMD EPYC).", "TASK bands of the undoped cell in VASP (150 atoms): 2,478 s on 32 vCPUs (Intel Xeon).", "LAK bands of the doped cell in VASP (150 atoms): 4,915 s on 32 vCPUs (AMD EPYC).", "LAK bands of the undoped cell in VASP (150 atoms): 3,665 s on 32 vCPUs (Intel Xeon).", "r²SCAN+rVV10 stress of the doped cell in VASP (150 atoms): 3,872 s on 32 vCPUs (AMD EPYC).", "r²SCAN+rVV10 stress of the undoped cell in VASP (150 atoms): 4,745 s on 32 vCPUs (AMD EPYC)."]}